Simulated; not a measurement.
{"formula": "Cr5Te2Se6", "space_group": "C2/m", "property": "orbital make-up of the electronic states", "method": {"name": "r²SCAN, with Löwdin's projections of the states", "program": "our DFT code", "known_error": "In our tests on 61 crystals, our DFT code and VASP agreed within 0.05 eV on a centre and 1 point on a share nine times in ten, but another choice of orbitals often changes a share by 10 to 60% of itself, and typically moves a centre by 0.1 eV, or by 0.3 for an early metal's d and 0.7 for a metal's p."}, "notes": ["Our DFT code projects the states on free atoms' orbitals, made orthogonal by Löwdin's method, and our own script averages over energy, so counts and shares are approximate.", "A shell's centre is the mean energy of the middle 80% of its filled states, over all its element's atoms, and its marks are the means around their 10% and 90% points. Its count includes its share of the bonds, so a formally empty shell has one too.", "Energies are from the Fermi level, and states are counted down to −17 eV. A shell may have gaps between its marks, so its centre is a mean and needn't be a level. Weight in a distant band can pull a mark far out, and the centre too.", "Densities of states are of both spins, and are converged to about 5%, except beside narrow peaks and in dips. Those at the Fermi level are averaged over about 0.1 eV, so beside a steep edge they take in its tail.", "The rest of the states lies in shells that aren't named, such as most elements' outer s, or in no orbital, as between the atoms. Most metals' empty p shells aren't projected on, so their neighbours' counts and shares take in part of that weight.", "These states are calculated without spin–orbit coupling, which would split Se 4p and Te 5p.", "The remaining notes are on the crystal's structure and ground state.", "Without a U, r²SCAN can turn an insulating sulfide or selenide with moments into a metal, as r²SCAN did GaV₄S₈ in our tests, though most such metals had no gap in HSE06 either.", "r²SCAN can give a metal moments that are too large, or that the real one lacks, and can choose the wrong order.", "r²SCAN's large moments on Cr made several metals' volumes over 5% too large in our tests."], "structure": {"cell": {"a": 11.977, "b": 7.338, "c": 8.643, "beta": 131.47}, "sites": [["Cr", "2a", 0, 0, 0], ["Cr", "4h", 0, 0.2167, 0.5], ["Cr", "4i", 0.2578, 0, 0.9873], ["Te", "4i", 0.2994, 0, 0.345], ["Se", "4i", 0.2073, 0, 0.6603], ["Se", "8j", 0.0548, 0.2384, 0.8409]], "relaxed_in": "r²SCAN", "starting_structure": "a calculated one from the Open Quantum Materials Database"}, "values": {"filled_shells": {"Cr 3d": {"electrons_per_atom": 4.8, "centre_eV": -2.25, "lower_mark_eV": -4.7, "upper_mark_eV": -0.9}, "Te 5s": {"electrons_per_atom": 1.8, "centre_eV": -11.07, "lower_mark_eV": -11.5, "upper_mark_eV": -8.3}, "Te 5p": {"electrons_per_atom": 4.4, "centre_eV": -2.58, "lower_mark_eV": -4.9, "upper_mark_eV": -0.7}, "Se 4p": {"electrons_per_atom": 4.5, "centre_eV": -3.09, "lower_mark_eV": -4.9, "upper_mark_eV": -1.1}}, "states_at_the_fermi_level_per_eV_per_atom": 0.21, "mean_states_per_eV_per_atom_in_ranges_from_the_fermi_level": {"−1.5 to 0 eV": 0.7, "−0.3 to 0 eV": 0.26, "0 to 0.3 eV": 0.19, "0 to 1.5 eV": 0.24}, "shares_at_the_fermi_level_percent": {"Se 4p": 39, "Cr 3d": 34, "Te 5p": 22, "Te 5s": 1, "the rest": 4}, "states_at_the_fermi_level_per_eV_per_atom_of_its_element": {"Cr 3d": 0.19, "Te 5s": 0.011, "Te 5p": 0.31, "Se 4p": 0.18}}, "ground_state": {"method": "r²SCAN", "program": "our DFT code", "energy_above_hull_meV_per_atom": 21, "magnetic_order": "ferromagnetic"}, "notes_on_the_results": {"notes": ["Within 1.5 eV of the Fermi level the density of states, per eV and atom and averaged over about 0.1 eV, is highest (1.29) at the lower end of that range. Within 1.5 eV of the Fermi level it is lowest (0.13) at +0.35 eV."]}, "run_times": {"this_property": ["Our DFT code, r²SCAN single point with density of states (13 atoms, 7×7×7 k-mesh, 12×12×12 k-mesh for the density of states, spin-polarised): 3.3 min on 16 vCPUs (AMD EPYC)."]}}